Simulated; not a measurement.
{"material": "amorphous Si₃₅Ge₃₄Te₃₁", "nominal_atomic_percent": {"Ge": 34.0, "Si": 35.0, "Te": 31.0}, "how_its_cells_were_made": "A learned potential (a NEP) cooled 6 melts of about 100 atoms (starting temperature 1200 K) at 0.7 K/ps, under 0.3 GPa, and another, PET-MAD, annealed them. VASP, in r²SCAN+rVV10 without spin, then relaxed each glass's atoms and volume at 0 K. The melts were cooled under a load, which was chosen to bring six trial glasses near their measured densities. So fast a quench leaves more disorder than a real glass has, and the composition may really crystallise or unmix.", "cell": "Number 2 of 6. One cell's values scatter about the glass's.", "atoms_in_the_cell": {"Ge": 34, "Si": 35, "Te": 31}, "structure": {"method": "A learned potential's quench, last relaxed in r²SCAN+rVV10 by our DFT code.", "cubic_cell_side_angstrom": 13.978, "positions_angstrom": {"Ge": [[6.95, 10.92, 3.39], [3.06, 2.63, 10.32], [13.28, 0.88, 4.04], [12.74, 12.43, 12.42], [5.81, 4.23, 3.54], [0.94, 6.12, 6.18], [6.5, 4.53, 1.05], [4.03, 12.55, 3.56], [12.0, 3.13, 8.24], [3.42, 7.92, 10.65], [1.92, 11.35, 3.94], [1.21, 1.13, 10.93], [13.38, 2.28, 12.09], [8.64, 4.33, 6.33], [10.54, 7.66, 5.12], [5.31, 12.95, 5.76], [3.3, 11.47, 9.23], [0.38, 11.8, 2.02], [6.74, 2.08, 8.95], [11.14, 13.05, 10.59], [2.41, 13.33, 12.12], [5.05, 11.96, 1.3], [0.8, 2.37, 5.35], [11.23, 9.83, 6.04], [4.58, 3.99, 5.79], [3.74, 0.34, 7.14], [2.09, 3.4, 0.49], [3.57, 1.0, 3.43], [9.79, 1.16, 11.33], [0.99, 11.34, 12.14], [5.69, 3.05, 13.11], [9.51, 10.21, 7.86], [2.98, 5.29, 7.14], [12.92, 12.87, 5.34]], "Si": [[13.62, 9.71, 6.57], [0.24, 2.46, 7.66], [5.79, 1.82, 3.22], [1.38, 10.39, 0.3], [1.99, 12.83, 7.73], [12.16, 10.78, 2.15], [10.19, 2.47, 6.76], [0.64, 4.52, 4.38], [0.03, 0.24, 1.72], [8.62, 7.76, 1.53], [8.07, 4.98, 4.07], [1.86, 3.85, 8.67], [5.49, 0.71, 13.62], [11.55, 5.5, 8.45], [11.49, 2.81, 10.61], [1.88, 9.86, 10.38], [8.53, 7.29, 3.82], [13.64, 6.47, 8.25], [2.18, 1.19, 1.49], [4.0, 6.83, 8.57], [11.28, 11.43, 4.28], [3.56, 3.89, 12.42], [0.84, 11.65, 6.04], [12.55, 7.34, 3.82], [4.29, 13.12, 10.66], [0.46, 0.35, 8.71], [4.58, 1.04, 9.29], [3.16, 2.01, 5.53], [5.14, 10.19, 8.5], [12.78, 0.56, 13.63], [0.45, 8.11, 5.04], [9.9, 6.3, 7.01], [6.46, 3.95, 7.42], [3.46, 13.69, 0.25], [12.34, 8.47, 1.79]], "Te": [[8.91, 3.9, 1.96], [13.64, 9.04, 9.05], [2.57, 4.97, 2.67], [10.72, 5.27, 10.83], [8.12, 10.18, 1.12], [9.92, 10.75, 10.39], [5.76, 9.22, 10.74], [9.01, 12.43, 4.38], [6.97, 11.69, 7.59], [8.5, 7.89, 8.41], [10.75, 1.69, 4.36], [3.79, 9.76, 0.38], [12.37, 4.88, 3.34], [0.24, 8.12, 0.15], [3.38, 6.4, 12.81], [6.57, 8.56, 4.61], [6.43, 12.94, 12.0], [7.14, 0.48, 1.53], [13.72, 4.23, 13.78], [10.95, 11.28, 13.94], [3.96, 8.67, 6.89], [10.73, 7.21, 0.32], [10.43, 1.29, 0.05], [0.77, 5.48, 10.26], [7.63, 3.13, 11.29], [8.93, 0.77, 8.31], [2.34, 8.79, 3.54], [6.89, 1.09, 5.36], [6.65, 6.96, 0.19], [12.16, 13.37, 7.97], [6.06, 5.61, 9.35]]}}, "density": {"method": "The volume that VASP's r²SCAN+rVV10 gave after the learned potential's quench.", "known_error": "It was about 4% under the measured density in 32 chalcogenide glasses and films.", "g_per_cm3": 4.5}, "thermal_conductivity": {"method": "Calculated by the harmonic theory of Allen and Feldman, in r²SCAN+rVV10 without spin, by our plane-wave PAW DFT code. That relaxed the cell's atoms again at its volume, to 0.003 eV/Å, and found its force constants by perturbation theory, at 300 eV and Γ. They were interpolated to 4×4×4 wavevectors. The long-ranged forces of the Born charges are left out in this cell, where the filled and empty levels at that k-point, which may be a defect's, lie within 0.5 eV, and the levels there are smeared by 0.05 eV. A mode's diffusivity sums its couplings to the others by the heat flux, and we gave that sum's delta function a Gaussian's standard deviation of 0.53 meV, which is four spacings of the lower half of the modes. The modes have Bose–Einstein statistics, and the structure is frozen at every temperature. Anharmonicity, the long free paths of sound waves, any electrons' heat and a film's interfaces are left out.", "known_error": "It usually reads low, and it failed its check on changes. For about 35 chalcogenide glasses and films at room temperature, it gave a median of about 0.75 of the measured value, and 0.6 to 1.15 for eight in ten. Most bulk selenides read about 0.7, as did Ge₂Sb₂Te₅, the best-measured film, while one laboratory's films and two Te-rich glasses mostly read high. It followed the changes among bulk Ge–Ga–Se glasses, but among like tellurides it did worse than assuming none. Other temperatures are unchecked, and many such glasses soften or crystallise below 600 K.", "at_300_k_w_per_m_k": 0.2, "along_x_y_and_z_at_300_k_w_per_m_k": [0.192, 0.204, 0.203], "by_temperature_w_per_m_k": {"100 K": 0.172, "150 K": 0.187, "200 K": 0.194, "250 K": 0.198, "300 K": 0.2, "400 K": 0.202, "500 K": 0.203, "600 K": 0.204}}, "run_times": ["r²SCAN+rVV10 relaxation, perturbation theory and Allen–Feldman sums in our DFT code (100 atoms): 612 s on 16 vCPUs (AMD EPYC)."]}